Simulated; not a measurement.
{"formula": "ZnIn4Ga3", "space_group": "C2/m", "property": "electric field gradients and quadrupole couplings", "method": {"name": "r²SCAN", "program": "dft", "known_error": "In our tests on 74 crystals, 83 quadrupole couplings of various elements lay typically 10% from the measured ones, and within 25% four times in five, though small ones can be far off."}, "notes": ["The gradients are for atoms at rest. Vzz is the tensor's principal value of largest size. A coupling is the size of eQVzz/h, for the isotope's tabulated quadrupole moment Q (Stone, IAEA, INDC(NDS)-0833, 2021). A site's number counts its element's sites in the structure's order.", "Spin–orbit coupling is left out, which can move the gradients at and beside In. In our tests it moved some heavy elements' by next to nothing, and Bi's in Bi₂Se₃ by over half.", "At Zn, In1 and In2, a coarser mesh of k-points may change the gradient by up to a quarter, or by 0.04 × 10²¹ V/m² where it is small."], "values": {"sites": {"Zn": {"Vzz_1e21_V_per_m2": -2.21, "asymmetry": 0.79, "isotope": "67Zn", "quadrupole_coupling_size_MHz": 6.51, "highest_NQR_line_MHz": 1.78}, "In1": {"Vzz_1e21_V_per_m2": -4.4, "asymmetry": 0.03, "isotope": "115In", "quadrupole_coupling_size_MHz": 82.1, "highest_NQR_line_MHz": 13.7}, "In2": {"Vzz_1e21_V_per_m2": 3.59, "asymmetry": 0.05, "isotope": "115In", "quadrupole_coupling_size_MHz": 67.0, "highest_NQR_line_MHz": 11.2}, "Ga1": {"Vzz_1e21_V_per_m2": -3.07, "asymmetry": 0.58, "Vzz_axis": "along b", "isotope": "69Ga", "quadrupole_coupling_size_MHz": 12.7, "highest_NQR_line_MHz": 6.7}, "Ga2": {"Vzz_1e21_V_per_m2": -1.18, "asymmetry": 0.34, "Vzz_axis": "along a", "isotope": "69Ga", "quadrupole_coupling_size_MHz": 4.88, "highest_NQR_line_MHz": 2.49}}}, "structure": {"cell": {"a": 21.351, "b": 4.092, "c": 4.103, "beta": 100.03}, "sites": [["Zn", "2a", 0, 0, 0], ["In", "4i", 0.2218, 0, 0.7242], ["In", "4i", 0.3778, 0, 0.8804], ["Ga", "2d", 0, 0.5, 0.5], ["Ga", "4i", 0.087, 0, 0.5852]], "relaxed_in": "r²SCAN", "starting_structure": "a calculated one from the Alexandria database"}, "ground_state": {"method": "r²SCAN", "program": "dft", "energy_above_hull_meV_per_atom": 68, "magnetic_order": "none"}, "notes_on_the_results": {"notes": ["By Löwdin's projections, Ga1's p orbital along the axis of Vzz holds 0.77 electrons, and the two across it 0.71 each on average; Ga2's p orbital along the axis of Vzz holds 0.77 electrons, and the two across it 0.74 each on average. These counts move charge from anions to cations, so they compare only between sites with like neighbours, and to about 0.03 electron. In our tests an imbalance of under 0.2 electron followed the gradient poorly."]}, "run_times": {"this_property": ["r²SCAN single point with electric field gradients, 2 runs (8 atoms): 20 s (1,024 k-points) and 43 s (2,240 k-points) on 16 vCPUs (AMD EPYC).", "r²SCAN single point (8 atoms, 540 k-points): 26 s on 16 vCPUs (AMD EPYC).", "Together these used 24 vCPU-minutes."]}}